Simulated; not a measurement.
{"formula": "ScTi3Pd6", "space_group": "P2_1/m", "property": "relaxed structure and formation energy", "method": {"name": "r²SCAN", "program": "dft", "known_error": "On alloys and other crystals with few anions or none in our tests, it missed measured formation enthalpies by 0.05 eV per atom and volumes by 1.5% on average. Its competing phases and elements may have used any of our builds. Put on one zero, their energies agreed within 0.13 meV per atom in nine of ten, but about one magnetic run in fifty ended in another state."}, "notes": ["A learned potential took the relaxation's first steps, and DFT finished it. No distortion of lower symmetry was looked for, except any that an order of spins or orbitals brings, so the crystal may be unstable against one.", "The hull is built from a list of measured and predicted phases of these elements, in the same method. Most of those were relaxed by a learned potential and then loosely by DFT, which in a few left the potential's cell as it was.", "In our tests the cohesive energies of 22 transition metals missed by 0.4 eV per atom on average, and a compound carries its elements' errors in proportion.", "The states at the Fermi level are averaged over about 0.1 eV.", "A label such as Ti1 counts that element's sites, in the structure's order.", "The formation energy is relative to hcp Sc (ferromagnetic in r²SCAN, unlike the real metal; the moments lower that metal by about 40 meV per Sc atom), ω-Ti (lower in r²SCAN than its usual form) and fcc Pd (ferromagnetic in r²SCAN, unlike the real metal; the moments lower that metal by about 10 meV per Pd atom).", "Our list of phases has no other structure of this formula, so none was compared.", "r²SCAN can give a metal moments that are too large, or that the real one lacks, and can choose the wrong order."], "caution": "Some of these results are doubtful; see the notes after them.", "values": {"formation_energy_eV_per_atom": -0.665, "energy_above_hull_meV_per_atom": 27, "cohesive_energy_eV_per_atom": 4.93, "band_gap_eV": 0.0, "states_at_fermi_level_per_eV_per_atom": 0.63, "unenhanced_sommerfeld_coefficient_mJ_per_K2_per_mol_of_atoms": 1.5, "density_g_per_cm3": 8.79, "volume_Å3_per_atom": 15.62, "magnetic_order": "antiferromagnetic", "kind_of_order_is_decided_in_this_method": false, "net_moment_μB_per_formula_unit": 0.0, "dimensions_of_bonding": 3, "is_polar": false, "nearest_neighbours_Å": {"Ti–Pd": 2.68, "Sc–Pd": 2.72}, "neighbours": {"Sc": "10 Pd at 2.72 to 3.03 Å and 2 Sc at 3.21 Å", "Ti1": "10 Pd at 2.70 to 2.92 Å and 2 Ti at 2.94 Å [cuboctahedron]", "Ti2 and Ti3": "8 Pd at 2.68 to 2.86 Å and 4 Ti at 2.85 to 2.94 Å [cuboctahedron]", "Pd1 and Pd4": "4 Ti at 2.71 to 2.92 Å, 3 Sc at 2.79 to 3.03 Å and 5 Pd at 2.83 to 2.91 Å [cuboctahedron]", "Pd2": "5 Ti (2 at 2.69, 1 at 2.70 and 2 at 2.74 Å), 1 Sc at 2.78 Å and 6 Pd (2 at 2.84, 2 at 2.86 and 2 at 2.91 Å) [cuboctahedron]", "Pd3": "7 Ti at 2.75 to 2.82 Å and 5 Pd (2 at 2.77, 1 at 2.80 and 2 at 2.86 Å) [cuboctahedron]", "Pd5": "2 Ti at 2.70 Å, 2 Sc at 2.72 Å and 8 Pd at 2.74 to 2.89 Å [cuboctahedron]", "Pd6": "4 Ti (1 at 2.68, 2 at 2.74 and 1 at 2.77 Å), 7 Pd at 2.74 to 2.89 Å and 1 Sc at 2.74 Å [cuboctahedron]"}, "shortest_distances_of_other_pairs_Å": {"Sc–Ti": 3.67}, "lowest_mixture_of_other_formulas": [{"formula": "Ti2Pd3", "space_group": "Cmcm", "share_of_atoms": 0.667, "formation_energy_eV_per_atom": -0.616, "structure_is_from": "the Materials Project"}, {"formula": "Sc3Pd5", "space_group": "Cmcm", "share_of_atoms": 0.267, "formation_energy_eV_per_atom": -0.917, "structure_is_from": "OQMD"}, {"formula": "TiPd", "space_group": "P31m", "share_of_atoms": 0.067, "formation_energy_eV_per_atom": -0.555, "structure_is_by_analogy": true}], "energy_above_that_mixture_meV_per_atom": 27}, "structure": {"cell": {"a": 8.683, "b": 3.988, "c": 9.032, "beta": 92.44}, "sites": [["Sc", "2e", 0.0633, 0.25, 0.3771], ["Ti", "2e", 0.2472, 0.25, 0.0185], ["Ti", "2e", 0.4417, 0.25, 0.6019], ["Ti", "2e", 0.6571, 0.25, 0.1977], ["Pd", "2e", 0.1506, 0.25, 0.7051], ["Pd", "2e", 0.3707, 0.25, 0.3032], ["Pd", "2e", 0.5389, 0.25, 0.9023], ["Pd", "2e", 0.7482, 0.25, 0.4968], ["Pd", "2e", 0.8392, 0.25, 0.802], ["Pd", "2e", 0.941, 0.25, 0.0928]], "relaxed_in": "r²SCAN", "before_relaxation": {"source": "a calculated one from the Alexandria database", "space_group": "P2_1/m", "cell": {"a": 8.735, "b": 4.022, "c": 9.086, "beta": 92.36}, "sites": [["Sc", "2e", 0.0627, 0.25, 0.3776], ["Ti", "2e", 0.2469, 0.25, 0.0181], ["Ti", "2e", 0.443, 0.25, 0.6016], ["Ti", "2e", 0.6559, 0.25, 0.198], ["Pd", "2e", 0.1523, 0.25, 0.7055], ["Pd", "2e", 0.3713, 0.25, 0.3036], ["Pd", "2e", 0.5378, 0.25, 0.9021], ["Pd", "2e", 0.7478, 0.25, 0.4959], ["Pd", "2e", 0.8393, 0.25, 0.8015], ["Pd", "2e", 0.9402, 0.25, 0.0931]]}}, "notes_on_the_results": {"notes": ["The magnetic order is undecided, since the lowest states are too close to rank with confidence."]}, "run_times": {"relaxation_and_ground_state": ["The learned potential PET-MAD, first guess at the structure, which DFT may not use (20 atoms): 10 s on 4 vCPUs (Intel Xeon).", "r²SCAN single point (20 atoms, 36 k-points, spin-polarised): 42 s on 4 vCPUs (Intel Xeon).", "r²SCAN single point, 29 runs: from 13 s (20 atoms, 150 k-points, light settings) to 2.6 min (40 atoms, 90 k-points, spin-polarised, light settings) on 16 vCPUs, summing to 37 min.", "r²SCAN relaxation (20 atoms, 126 k-points, spin-polarised, 5 steps): 61 s on 16 vCPUs (Intel Xeon).", "r²SCAN single point with band energies (40 atoms, 144 k-points, bands at 140 k-points, spin-polarised): 4.1 min on 16 vCPUs (Intel Xeon).", "Together these used 11 vCPU-hours."]}}